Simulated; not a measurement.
{"formula": "YNbRh2Sb2", "space_group": "Pmn2_1", "property": "Raman spectrum", "method": {"name": "harmonic modes at Γ, from force constants, Born charges and Raman tensors by perturbation theory in r²SCAN, with Placzek's formula for a powder's areas at 532 nm and 300 K, off resonance", "program": "The DFT code, with our own scripts for the modes, their symmetries and their areas", "known_error": "In our tests on 40 insulators, half of 110 measured Raman lines were met within 1.4%, and nine in ten within 7%; the line of largest area was the one that is measured strongest in 8 of 10 crystals (whose spectra we took from memory), and no efficiency was set against a measured one."}, "notes": ["Strongest means of largest area. Widths aren't calculated, and a narrow line may stand taller.", "Only a few kinds of bond are examined in naming a mode's motion, so it may also stretch others.", "Stability away from Γ wasn't calculated.", "The values leave out spin–orbit coupling."], "caution": "Some of these results are doubtful; see the notes after them.", "structure": {"cell": {"a": 4.476, "b": 8.972, "c": 6.337}, "sites": [["Y", "2a", 0, 0.1236, 0], ["Nb", "2a", 0, 0.6208, 0.0142], ["Rh", "2a", 0, 0.3905, 0.2737], ["Rh", "2a", 0, 0.849, 0.2341], ["Sb", "2a", 0, 0.13, 0.4957], ["Sb", "2a", 0, 0.624, 0.523]], "relaxed_in": "r²SCAN", "starting_structure": "a calculated one from the Open Quantum Materials Database"}, "values": {"lines_allowed_by_symmetry": 33, "strongest_line_cm-1": 243, "strongest_line_percent_of_area": 18, "strongest_line_efficiency_1e-9_per_cm_per_sr": 2500, "total_efficiency_1e-9_per_cm_per_sr": 14000, "lines": [{"frequency_cm-1": 78, "symmetry": "B2", "area_percent_of_strongest": 3, "kinetic_energy_and_motion": "Sb 45%, Rh 26%, Y 25%"}, {"frequency_cm-1": 90, "symmetry": "A2", "area_percent_of_strongest": 2, "kinetic_energy_and_motion": "Rh 46%, Sb 41%"}, {"frequency_cm-1": 95, "symmetry": "A1", "area_percent_of_strongest": 29, "kinetic_energy_and_motion": "Sb 54%, Rh 20%, Y 17%"}, {"frequency_cm-1": 96, "symmetry": "B1", "area_percent_of_strongest": "<1", "kinetic_energy_and_motion": "Rh 47%, Sb 35%"}, {"frequency_cm-1": 106, "symmetry": "A1", "area_percent_of_strongest": 2, "kinetic_energy_and_motion": "Sb 65%, Y 16%"}, {"frequency_cm-1": 114, "symmetry": "A2", "area_percent_of_strongest": 1, "kinetic_energy_and_motion": "Sb 56%, Rh 27%, Nb 17%"}, {"frequency_cm-1": 114, "symmetry": "B2", "area_percent_of_strongest": "<1", "kinetic_energy_and_motion": "Sb 64%, Nb 17%"}, {"frequency_cm-1": 127, "symmetry": "A1", "area_percent_of_strongest": 8, "kinetic_energy_and_motion": "Rh 80%"}, {"frequency_cm-1": 136, "symmetry": "B2", "area_percent_of_strongest": 14, "kinetic_energy_and_motion": "Sb 74%, Rh 17%"}, {"frequency_cm-1": 145, "symmetry": "A1", "area_percent_of_strongest": 33, "kinetic_energy_and_motion": "Sb 70%, Rh 20%"}, {"frequency_cm-1": 146, "symmetry": "A2", "area_percent_of_strongest": "<1", "kinetic_energy_and_motion": "Y 47%, Rh 43%"}, {"frequency_cm-1": 146, "symmetry": "B2", "area_percent_of_strongest": "<1", "kinetic_energy_and_motion": "Rh 57%, Sb 36%"}, {"frequency_cm-1": 152, "symmetry": "B1", "area_percent_of_strongest": 16, "kinetic_energy_and_motion": "Sb 48%, Nb 35%"}, {"frequency_cm-1": 160, "symmetry": "A2", "area_percent_of_strongest": 1, "kinetic_energy_and_motion": "Nb 40%, Sb 39%, Rh 16%"}, {"frequency_cm-1": 162, "symmetry": "A1", "area_percent_of_strongest": 26, "kinetic_energy_and_motion": "Rh 44%, Y 33%"}, {"frequency_cm-1": 174, "symmetry": "B2", "area_percent_of_strongest": 3, "kinetic_energy_and_motion": "Y 34%, Rh 32%, Nb 22%"}, {"frequency_cm-1": 175, "symmetry": "A1", "area_percent_of_strongest": 13, "kinetic_energy_and_motion": "Rh 52%, Sb 33%; stretches Rh–Sb"}, {"frequency_cm-1": 182, "symmetry": "B1", "area_percent_of_strongest": 32, "kinetic_energy_and_motion": "Sb 52%, Y 32%"}, {"frequency_cm-1": 184, "symmetry": "A1", "area_percent_of_strongest": 29, "kinetic_energy_and_motion": "Sb 38%, Y 28%, Nb 24%"}, {"frequency_cm-1": 185, "symmetry": "B2", "area_percent_of_strongest": 3, "kinetic_energy_and_motion": "Rh 64%, Sb 30%; stretches Rh–Sb"}, {"frequency_cm-1": 190, "symmetry": "B2", "area_percent_of_strongest": 40, "kinetic_energy_and_motion": "Y 53%, Rh 26%"}, {"frequency_cm-1": 195, "symmetry": "B1", "area_percent_of_strongest": 30, "kinetic_energy_and_motion": "Rh 52%, Nb 28%, Sb 16%; stretches Rh–Sb"}, {"frequency_cm-1": 200, "symmetry": "B2", "area_percent_of_strongest": 13, "kinetic_energy_and_motion": "Rh 61%, Sb 20%, Nb 17%; stretches Rh–Sb"}, {"frequency_cm-1": 201, "symmetry": "A2", "area_percent_of_strongest": "<1", "kinetic_energy_and_motion": "Nb 39%, Rh 33%, Sb 27%; stretches Rh–Sb"}, {"frequency_cm-1": 204, "symmetry": "A1", "area_percent_of_strongest": 11, "kinetic_energy_and_motion": "Y 65%, Sb 19%"}, {"frequency_cm-1": 207, "symmetry": "A1", "area_percent_of_strongest": 36, "kinetic_energy_and_motion": "Rh 37%, Nb 34%, Sb 21%; stretches Rh–Sb"}, {"frequency_cm-1": 210, "symmetry": "B1", "area_percent_of_strongest": 39, "kinetic_energy_and_motion": "Rh 59%, Y 27%; stretches Rh–Sb"}, {"frequency_cm-1": 214, "symmetry": "B2", "area_percent_of_strongest": 11, "kinetic_energy_and_motion": "Y 44%, Sb 29%"}, {"frequency_cm-1": 214, "symmetry": "A2", "area_percent_of_strongest": 4, "kinetic_energy_and_motion": "Y 36%, Rh 36%, Sb 26%; stretches Rh–Sb"}, {"frequency_cm-1": 221, "symmetry": "A1", "area_percent_of_strongest": 21, "kinetic_energy_and_motion": "Rh 55%, Sb 28%; stretches Rh–Sb"}, {"frequency_cm-1": 226, "symmetry": "B2", "area_percent_of_strongest": 8, "kinetic_energy_and_motion": "Nb 43%, Sb 32%, Rh 17%"}, {"frequency_cm-1": 243, "symmetry": "A1", "area_percent_of_strongest": 100, "kinetic_energy_and_motion": "Nb 65%, Rh 23%"}, {"frequency_cm-1": 249, "symmetry": "B2", "area_percent_of_strongest": 38, "kinetic_energy_and_motion": "Nb 43%, Rh 42%"}], "optical_modes_by_where_symmetry_allows_them": {"Raman": "6A2", "Raman and infrared": "11A1 + 5B1 + 11B2"}, "mean_electronic_permittivity": 16.75}, "ground_state": {"method": "r²SCAN", "program": "dft", "energy_above_hull_meV_per_atom": 0, "magnetic_order": "none"}, "notes_on_the_results": {"notes": ["In the vibration at 243 cm⁻¹, with the largest move of an atom taken as 0.1 Å, the first-order changes of length include −0.03 to +0.15 Å for Nb–Rh (2.48 to 2.71 Å long, and changing most at 2.48), −0.05 to +0.05 Å for Rh–Sb (2.62 to 3.02 Å long, and changing most at 3.02) and −0.04 to 0.00 Å for Y–Rh (2.81 to 2.96 Å long, and changing most at 2.96).", "For the three strongest lines, the sites with at least 15% of the kinetic energy are: Nb (65%) and Rh2 (17%) in the A1 line at 243 cm⁻¹; Y (53%) and Rh2 (20%) in the B2 line at 190 cm⁻¹; Rh2 (58%) and Y (27%) in the B1 line at 210 cm⁻¹. An element's sites are numbered in the structure's order.", "With a least direct gap of only 1.11 eV in r²SCAN, the Raman strengths are rough, and in our test a gap of 1.2 eV gave ZnO the wrong strongest line. They grow fast as a gap narrows, so any error in the gap shows in them, and a laser of 2.33 eV that is near the real gap, or above it, gives other strengths, by resonance.", "Polar modes are given at their transverse frequencies, with only the Raman area that is scattered within about 15 cm⁻¹ of those. Their longitudinal and oblique waves scatter at other frequencies, up to 264 cm⁻¹, and are left out of the lines, the total and the shares.", "The remaining notes are on the crystal's structure and ground state.", "Without spin–orbit coupling, a narrow gap in r²SCAN of a compound of Sb, Te, Hg or Tl can be too wide as well as too narrow."]}, "run_times": {"this_property": ["r²SCAN DFPT Γ-point phonons, permittivity and Born charges with their ground state (12 atoms, 96 k-points, further k-points of its own for the field's response): 4.3 min on 16 vCPUs (Intel Xeon).", "r²SCAN DFPT Raman tensors and χ⁽²⁾ with their ground state (12 atoms, 60 k-points, 192-point k-mesh for the density and further k-points of its own for the field's response): 7.8 min on 16 vCPUs (Intel Xeon).", "Together these used 3.2 vCPU-hours."]}}